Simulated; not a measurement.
{"formula": "CuAlSnSe4", "space_group": "I-4", "property": "point defect", "of": {"defect": "Si on Al's site"}, "method": {"name": "HSE06 supercell at one k-point, with the atoms held where r²SCAN+rVV10 left them after a search in PBEsol, and corrected for its size", "program": "VASP 6.6.1, with our DFT code for the band gap and the permittivities, and pydefect 0.10.1 for the correction"}, "notes": ["Charges from +1 to −1 were calculated, in a supercell of 56 atoms whose images lie 11.1 Å apart. There, at one mean-value k-point, away from Γ, VASP relaxed eleven defect structures with PBEsol, and then, with r²SCAN+rVV10, the best at each charge that the defect held. A relaxation stops, often at its first step in the second functional, once it is predicted to gain under 4 meV more in the first or 8 meV in the second, and that gain is counted. One that runs out of steps may have up to 50 meV left. The size correction (after Kumagai and Oba) uses a static permittivity of 10.0 to 11.6 by axis.", "Only the nearest neighbours are listed, so longer bonds may be left out.", "The remaining notes are on the crystal's structure and ground state.", "r²SCAN+rVV10 puts Cu's and Ag's filled d levels too high, so such a compound's gap is typically 0.6 to 1.1 eV too narrow, and can close."], "caution": "Some of these results are doubtful; see the notes after them.", "structure": {"cell": {"a": 5.561, "c": 11.12}, "sites": [["Cu", "2a", 0, 0, 0], ["Al", "2b", 0, 0, 0.5], ["Sn", "2c", 0, 0.5, 0.25], ["Se", "8g", 0.2257, 0.2719, 0.6244]], "relaxed_in": "r²SCAN+rVV10", "starting_structure": "a calculated one from the Materials Project"}, "values": {"host_band_gap_eV": 1.59, "stable_charges": [1, -1], "further_charges_may_be_stable": true, "transition_levels": [{"charges": "+1/-1", "above_valence_band_eV": 1.48, "below_conduction_band_eV": 0.11}]}, "ground_state": {"method": "r²SCAN+rVV10", "program": "our DFT code", "energy_above_hull_meV_per_atom": 11, "magnetic_order": "none"}, "notes_on_the_results": {"notes": ["VASP then ran HSE06 on three of the defect's structures and on the perfect cell, with the atoms held. Those are the states that were stable in r²SCAN or might become so, and the hybrid hasn't tested any other charge. The valence-band top is the perfect cell's highest level, moved by r²SCAN's step from its k-point to the true top, and the gap of 1.6 eV is HSE06's by our DFT code. These values leave out spin–orbit coupling, which narrows the ground state's gap by 0.04 eV.", "As the Fermi level rises through the gap, the defect's charge goes from +1 to −1. (+1/−1) lies 1.48 eV above the valence-band top and 0.11 eV below the conduction-band bottom. It takes more than one electron at once, but there the charge 0 lies 0.09 eV higher by a hydrogen-like estimate, so near that a negative U isn't shown.", "Counting from the valence-band top, the study from r²SCAN+rVV10's energies, in the same gap, has (+1/−1) at 1.38 eV.", "At a charge of +1, it has 4 Se at 2.31 Å, where Al had 4 Se at 2.40 Å. At a charge of −1, it has 4 Se at 2.25 to 2.33 Å, where Al had 4 Se at 2.40 Å.", "The level (+1/−1) lies so near the conduction-band bottom that the charge −1 may not be stable."], "on_the_method": {"known_error": "Twenty donors' levels were 0.13 eV from measured ones on average, but the eight deeper than 0.1 eV were 0.3 off and the worst 1.2."}}, "run_times": {"this_property": ["Our DFT code, r²SCAN single point, 2 runs (7 atoms): 9 s (4×4×4 k-mesh) and 14 s (245 k-points) on 4 vCPUs (AMD EPYC).", "Our DFT code, r²SCAN single point with band energies, 2 runs (7 atoms, 128 k-points): 9 s (bands at 3 k-points) and 23 s (bands at 126 k-points) on 4 vCPUs (AMD EPYC).", "Our DFT code, HSE06 single point with band energies (7 atoms, 5×5×5 k-mesh, bands at 2 k-points): 74 s on 16 vCPUs (Intel Xeon).", "Our DFT code, r²SCAN single point with band energies (7 atoms, 128 k-points, bands at 4 k-points): 13 s on 4 vCPUs (Intel Xeon).", "Our DFT code, r²SCAN DFPT Γ-point phonons, permittivity and Born charges with their ground state (7 atoms, 128 k-points, 432-point k-mesh for the density and further k-points of its own for the field's response): 2.2 min on 16 vCPUs (Intel Xeon).", "pydefect, finite-size charge corrections, 12 runs: 2 to 3 s each on 4 vCPUs (AMD EPYC), summing to 27 s.", "Its runs, timed or not, include those on the perfect crystal, and the semilocal search for the defect's structures."]}}